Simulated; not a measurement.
{"formula": "Bi3InSe6", "space_group": "Cmc2_1", "property": "piezoelectric response", "method": {"name": "r²SCAN+rVV10, from the Berry phases and stresses of strained cells, the Born charges and the vibrations at Γ, at 0 K, with the response to a field in r²SCAN", "program": "dft", "known_error": "In our tests of r²SCAN on three crystals like wurtzite, d₃₃ was 2 to 20% from the measured one, and a soft crystal's coefficients, or those whose electrons' and atoms' parts largely cancel, can be much further off."}, "notes": ["The coefficients are the independent ones of one domain, in Voigt's notation, with x along a and y in the plane of a and b. e is for a held strain, and d for a free crystal. Both change sign in the inverted crystal.", "The values leave out spin–orbit coupling.", "The remaining notes are on the crystal's structure and ground state.", "Without spin–orbit coupling, the gap in r²SCAN+rVV10 of a compound of Pb, Bi or Po can be far wider than the real one, as it is in PbTe and Bi₂Te₃.", "With spin–orbit coupling a gap in r²SCAN+rVV10 is usually too narrow, so it needn't be nearer the real one than the gap without."], "caution": "Some of these results are doubtful; see the notes after them.", "values": {"largest_longitudinal_e_C_per_m2": 1.92, "largest_longitudinal_d_pC_per_N": 61.9, "largest_shear_d_pC_per_N": 149, "size_of_hydrostatic_d_pC_per_N": null, "largest_longitudinal_g_mV_m_per_N": 74.8, "largest_thickness_coupling_k2_percent": 6.9, "largest_shear_thickness_coupling_k2_percent": 17.1, "largest_clamped_film_e31f_C_per_m2": 3.42, "largest_harvesting_figure_GPa": 8.4, "e_C_per_m2": {"e15": -2.33, "e24": 1.21, "e31": -1.06, "e32": -0.68, "e33": 1.76}, "d_pC_per_N": {"d15": -149, "d24": 91.1, "d31": -32.5, "d32": -19.8, "d33": 50.5}, "elastic_constants_GPa": {"C11": 86.2, "C12": 29.0, "C13": 45.9, "C22": 75.1, "C23": 34.7, "C33": 77.9, "C44": 13.2, "C55": 15.6, "C66": 10.8}}, "structure": {"cell": {"a": 11.509, "b": 14.255, "c": 6.956}, "sites": [["Bi", "4a", 0, 0.0972, 0], ["Bi", "8b", 0.1865, 0.3999, 0.098], ["In", "4a", 0, 0.3011, 0.6267], ["Se", "4a", 0, 0.2769, 0.2638], ["Se", "4a", 0, 0.4642, 0.793], ["Se", "8b", 0.1627, 0.0338, 0.2977], ["Se", "8b", 0.1721, 0.2281, 0.8206]], "relaxed_in": "r²SCAN+rVV10", "starting_structure": "a calculated one from the Alexandria database"}, "ground_state": {"method": "r²SCAN+rVV10", "program": "dft", "energy_above_hull_meV_per_atom": 68, "magnetic_order": "none"}, "notes_on_the_results": {"notes": ["The longitudinal e is largest in size along (x, y, z) = (0.86, 0.00, 0.50), at −1.92 C/m². Of that, −0.21 comes from the electrons with the atoms held, and −1.71 from the atoms' shifts, to which the vibration at 39 cm⁻¹ (40% Se, 40% Bi and 20% In, by kinetic energy) gives −0.95.", "A plate's most nearly longitudinal thickness vibration has a coupling k² of up to 6.9%, with the plate's normal along c. Along it, the static permittivity with the cell held is 60.8, and the stiffness against stretching is 78 GPa. A shear thickness vibration's k² is up to 17.1%, with the normal along a. Its motion is along (x, y, z) = (0.00, 0.00, 1.00), with an e of 2.33 C/m² in size and a stiffness at zero field of 15.6 GPa. The static permittivity along that normal is 190.", "In a film that its substrate holds in the plane, the transverse coefficient e₃₁,f, which is the charge on its faces for a stretch in the plane, is up to 3.42 C/m² in size, with the film's normal along (x, y, z) = (0.85, 0.00, 0.52). With that normal, e₃₁,f is +3.42 C/m² for a stretch along (x, y, z) = (−0.52, 0.00, 0.85), against +0.43 for one across that. Of the +3.42, +0.42 comes from the electrons with the atoms held, and +3.00 from the atoms' shifts, to which the vibration at 39 cm⁻¹ (40% Se, 40% Bi and 20% In, by kinetic energy) gives +1.54. The harvesting figure e₃₁,f²/ε is up to 8.4 GPa, with the normal along (x, y, z) = (0.82, 0.00, 0.57), where e₃₁,f is 3.38 C/m² in size and the film's relative permittivity is 153.", "In size, the largest longitudinal d is 61.9 pC/N, along (x, y, z) = (0.86, 0.00, 0.51). The largest voltage coefficient g of a plate with electrodes on its faces, which is d over the free crystal's permittivity, both along its normal, is 74.8 mV m/N, along c. The largest shear coefficient of any cut is 149 pC/N in size, with the field along a, and the shear in a plane that contains the field. The hydrostatic coefficient is too unsure to count as a result, since a small error in the forces would change it by more than a quarter. For a field along the polar axis, in whichever sense gives the larger result, the least of the three principal strain coefficients is −32.5 pC/N.", "Those oversensitive figures came out as follows: the hydrostatic coefficient 1.7 pC/N.", "The lowest vibration at Γ, at 14 cm⁻¹, is too near zero to tell whether the crystal would distort.", "The remaining notes are on the crystal's structure and ground state.", "Another structure of this formula, one from the Materials Project in space group R3m, lies 64 meV per atom below the crystal.", "The ground state's band edges weren't searched for again with spin–orbit coupling, so its gap with that may be too wide."]}, "run_times": {"this_property": ["r²SCAN+rVV10 finite-difference Γ-point phonons with their ground state, 2 runs (20 atoms): 12 min (48 k-points) and 1.8 h (180 k-points) on 16 vCPUs (Intel Xeon).", "r²SCAN DFPT permittivity and Born charges with their ground state (20 atoms, 48 k-points, 150-point k-mesh for the density and further k-points of its own for the field's response): 8.6 min on 16 vCPUs (Intel Xeon).", "r²SCAN+rVV10 single point with Berry-phase polarisation, 7 runs (20 atoms, 80 k-points): 15 to 25 s each on 16 vCPUs (AMD EPYC), summing to 2.4 min.", "Together these used 35 vCPU-hours."]}}